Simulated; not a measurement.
{"formula": "AgMg2InS4", "space_group": "I-42m", "property": "point defect", "of": {"defect": "interstitial H"}, "method": {"name": "HSE06 supercell at one k-point, with the atoms held where r²SCAN left them after a search in PBEsol, and corrected for its size", "program": "VASP 6.6.1, with our DFT code for the band gap and the permittivities, and pydefect 0.10.1 for the correction", "known_error": "Hydrogen's levels were 0.09 eV from measured ones on average in eight semiconductors."}, "notes": ["Charges from +1 to −1 were calculated, in a supercell of 48 atoms whose images lie 10.8 Å apart. There, at one mean-value k-point, away from Γ, VASP relaxed eleven defect structures with PBEsol, and then, with r²SCAN, the best at each charge that the defect held. A relaxation stops, often at its first step in the second functional, once it is predicted to gain under 4 meV more in the first or 8 meV in the second, and that gain is counted. One that runs out of steps may have up to 50 meV left. The size correction (after Kumagai and Oba) uses a static permittivity of 7.4 to 7.6 by axis.", "Only its likeliest places were calculated, so a lower one may have been missed. Only the nearest neighbours are listed, so longer bonds may be left out.", "The remaining notes are on the crystal's structure and ground state.", "r²SCAN puts Cu's and Ag's filled d levels too high, so such a compound's gap is typically 0.6 to 1.1 eV too narrow, and can close."], "caution": "Some of these results are doubtful; see the notes after them.", "structure": {"cell": {"a": 5.797, "c": 11.238}, "sites": [["Ag", "2a", 0, 0, 0], ["Mg", "4d", 0, 0.5, 0.25], ["In", "2b", 0, 0, 0.5], ["S", "8i", 0.2429, 0.2429, 0.3698]], "relaxed_in": "r²SCAN", "starting_structure": "a calculated one from the Alexandria database"}, "values": {"host_band_gap_eV": 2.82, "stable_charges": [1, -1], "transition_levels": [{"charges": "+1/-1", "above_valence_band_eV": 2.17, "below_conduction_band_eV": 0.65}]}, "ground_state": {"method": "r²SCAN", "program": "our DFT code", "energy_above_hull_meV_per_atom": 15, "magnetic_order": "none"}, "notes_on_the_results": {"notes": ["VASP then ran HSE06 on four of the defect's structures and on the perfect cell, with the atoms held. Those are the states that were stable in r²SCAN or might become so, and the hybrid hasn't tested any other charge. The valence-band top is the perfect cell's highest level, moved by r²SCAN's step from its k-point to the true top, and the gap of 2.8 eV is HSE06's by our DFT code.", "As the Fermi level rises through the gap, the defect's charge goes from +1 to −1. (+1/−1) lies 2.17 eV above the valence-band top and 0.65 eV below the conduction-band bottom. It takes more than one electron at once (negative U), and there the charge 0 lies 0.59 eV higher by a hydrogen-like estimate.", "Counting from the valence-band top, the study from r²SCAN's energies, in the same gap, has (+1/−1) at 2.09 eV.", "At a charge of +1, it has 1 S at 1.39 Å. At a charge of −1, it has 1 In at 2.02 Å and 2 Mg at 2.12 Å.", "HSE06 often makes so wide a gap too narrow, by a few tenths of an eV or, in the widest, by over 2 eV, so levels may lie further from one edge or both than is given, and one just inside the true gap may be missed."]}, "run_times": {"this_property": ["Our DFT code, r²SCAN single point (8 atoms, 75 k-points): 7 s on 4 vCPUs (AMD EPYC).", "Our DFT code, HSE06 single point (8 atoms, 75 k-points): 27 s on 16 vCPUs (AMD EPYC).", "Our DFT code, r²SCAN single point with band energies (8 atoms, 5×5×5 k-mesh, bands at 4 k-points): 8 s on 4 vCPUs (AMD EPYC).", "Our DFT code, r²SCAN DFPT Γ-point phonons, permittivity and Born charges with their ground state (8 atoms, 75 k-points, further k-points of its own for the field's response): 19 s on 16 vCPUs (AMD EPYC).", "pydefect, finite-size charge corrections, 16 runs: 2 to 3 s each on 4 vCPUs (AMD EPYC), summing to 36 s.", "Its runs, timed or not, include those on the perfect crystal, and the semilocal search for the defect's structures."]}}